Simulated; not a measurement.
{"formula": "BaMn6O12", "space_group": "C2/m", "property": "effective masses", "method": {"name": "r²SCAN+U without spin–orbit coupling or phonons, as the bare bands' conductivity masses, averaged over each edge's carriers at 300 K", "program": "The DFT code and BoltzTraP2 26.3.1"}, "notes": ["A carrier's mass is the harmonic mean over directions.", "The distance to the next band is the least at one k-point, among the states within 0.1 eV of the edge.", "The moments are held in their order, which a real crystal may have lost at 300 K. Another order, even of nearly the same energy, can halve or double a heavy mass.", "Values are capped at 50 mₑ. A heavier mass is only rough, and the interpolation's noise can make it far too light.", "The calculated cell is nearly 6 copies of a smaller one. That folds the bands, so the next band can be the same one, brought from another wavevector.", "These masses can depend strongly on the U, and with the same U two codes differed by a quarter in one of our tests. Real carriers in such a crystal may hop as small polarons, which are left out.", "The remaining notes are on the crystal's structure and ground state.", "In our tests on oxides, the gap in r²SCAN with a U missed measured ones by 0.5 eV on average, and was about as often too wide as too narrow.", "r²SCAN+U can choose the wrong magnetic order, or give one to a crystal that really has none."], "caution": "Some of these results are doubtful; see the notes after them.", "values": {"electron_mass_mₑ": 8.3, "electron_masses_by_direction_mₑ": {"along b": 4.3, "along a": 9.7, "normal to the ab plane": 39}, "electron_density_of_states_mass_mₑ": 6.1, "effective_density_of_conduction_states_at_300_K_per_cm3": 3.8e+20, "distance_to_the_next_conduction_band_of_its_spin_eV": 0.01, "hole_mass_mₑ": 26, "hole_masses_by_direction_mₑ": {"along b": 13, "at 3° from a": 31, "at 3° from the normal to the ab plane": "over 50"}, "hole_density_of_states_mass_mₑ": 16, "effective_density_of_valence_states_at_300_K_per_cm3": 1.5e+21, "distance_to_the_next_valence_band_of_its_spin_eV": 0.0}, "structure": {"cell": {"a": 13.861, "b": 8.612, "c": 9.688, "beta": 132.92}, "sites": [["Ba", "4g", 0, 0.2198, 0], ["Mn", "4i", 0.157, 0, 0.8126], ["Mn", "4i", 0.3529, 0, 0.5163], ["Mn", "8j", 0.1447, 0.1649, 0.4717], ["Mn", "8j", 0.1676, 0.336, 0.8193], ["O", "4i", 0.1425, 0, 0.5921], ["O", "4i", 0.1399, 0, 0.3346], ["O", "4i", 0.206, 0, 0.0759], ["O", "4i", 0.4468, 0, 0.2715], ["O", "8j", 0.0416, 0.1756, 0.7287], ["O", "8j", 0.1529, 0.326, 0.6124], ["O", "8j", 0.1654, 0.3369, 0.3623], ["O", "8j", 0.2096, 0.3359, 0.0563]], "relaxed_in": "r²SCAN+U (U = 1.7 eV on Mn)", "starting_structure": "a calculated one from the Materials Project"}, "ground_state": {"method": "r²SCAN+U", "program": "dft", "energy_above_hull_meV_per_atom": 0, "magnetic_order": "antiferromagnetic"}, "notes_on_the_results": {"notes": ["Holes: 12.6 mₑ along b, 30.9 at 3° from a and 280 at 3° from the normal to the ab plane, with a harmonic mean of 26.1. Their density-of-states mass, with all bands and valleys, is 15.5 mₑ. At the edge's own wavevector, the next band of its spin lies 0.05 eV lower. Among the states within 0.1 eV of the edge, that vertical distance falls to zero.", "The gap of these bands, 0.87 eV, is well under HSE06's, 2.02, but HSE06 can overstate the gaps of such compounds, so either may be the nearer.", "The remaining notes are on the crystal's structure and ground state.", "In its magnetic order, a distortion shifts atoms by up to 0.02 Å, which is averaged out in the structure that is given."], "on_the_method": {"known_error": "We have no test on magnets or on bands as narrow as its electrons' and holes', whose masses depend strongly on the functional and the U, and whose real carriers often hop as small polarons."}}, "run_times": {"this_property": ["r²SCAN+U single point with band energies, 8 runs (76 atoms, 48 k-points, spin-polarised): from 83 s (bands at 1 k-point) to 12 min (bands at 160 k-points) on 16 vCPUs (AMD EPYC), summing to 64 min.", "BoltzTraP2, band interpolation and Boltzmann transport (76 atoms, 24 bands, 208 irreducible k-points): 5 s on 4 vCPUs (AMD EPYC).", "Together these used 17 vCPU-hours."]}}